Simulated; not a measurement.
{"formula": "In2O(PO4)", "space_group": "P-1", "property": "point defect", "of": {"defect": "In vacancy", "site": ["In", "2i", 0.0693, 0.2878, 0.0127]}, "method": {"name": "r²SCAN supercell at one k-point, searched from several starting structures in PBEsol, corrected for its size, and set against HSE06's band edges", "program": "VASP 6.6.1, with our DFT code for the band edges and the permittivity, and pydefect 0.10.1 for the correction", "known_error": "This sort of defect wasn't checked systematically, but donors' levels deeper than 0.1 eV were 0.4 eV from measured ones on average, and anion vacancies' 0.6 eV, and localised holes were up to 0.8 eV too deep; formation energies were 0.5 eV off for Schottky and Frenkel pairs, nearly all in halides, and a like calculation of neutral oxygen vacancies was 0.8 eV off."}, "notes": ["The remaining notes are on the crystal's structure and ground state.", "The gap in r²SCAN is typically 20 to 30% too narrow, by our tests."], "caution": "Some of these results are doubtful; see the notes after them.", "structure": {"cell": {"a": 5.259, "b": 6.368, "c": 6.832, "alpha": 107.64, "beta": 109.26, "gamma": 95.76}, "sites": [["In", "2i", 0.0693, 0.2878, 0.0127], ["In", "2i", 0.3332, 0.8689, 0.7297], ["P", "2i", 0.334, 0.3195, 0.6042], ["O", "2i", 0.1014, 0.3064, 0.3896], ["O", "2i", 0.2085, 0.1752, 0.7112], ["O", "2i", 0.2559, 0.9865, 0.0359], ["O", "2i", 0.4216, 0.7674, 0.4375], ["O", "2i", 0.4434, 0.5639, 0.7749]], "relaxed_in": "r²SCAN", "starting_structure": "a measured one from the Crystallography Open Database"}, "values": {"host_band_gap_eV": 3.35, "stable_charges": [1, 0, -1, -2, -3], "further_charges_may_be_stable": true, "transition_levels": [{"charges": "+1/0", "above_valence_band_eV": null, "below_conduction_band_eV": null}, {"charges": "0/-1", "above_valence_band_eV": 1.39, "below_conduction_band_eV": 1.96, "kind": "hole localised at the defect"}, {"charges": "-1/-2", "above_valence_band_eV": 2.31, "below_conduction_band_eV": 1.04}, {"charges": "-2/-3", "above_valence_band_eV": 2.53, "below_conduction_band_eV": 0.81}], "formation_energy_with_fermi_level_at_valence_band_top_eV": {"+1": 2.5, "0": 3.43, "-1": 4.82, "-2": 7.12, "-3": 9.65}, "formation_energy_with_fermi_level_in_mid_gap_eV": 3.15, "growth_for_these_energies": {"favours_the_defect": "most", "chemical_potentials_from_elements_at_0_K_eV": {"In": -0.52}, "in_equilibrium_with": ["solid In₂O₃ from the Materials Project", "solid InPO₄ from the Materials Project"]}, "opposite_growth": {"chemical_potentials_from_elements_at_0_K_eV": {"In": 0.0}, "in_equilibrium_with": ["elemental In"], "adds_to_formation_energy_eV": 0.52}, "unpaired_electrons": {"+1": 0, "0": 1, "-1": 0, "-2": 1, "-3": 0}}, "ground_state": {"method": "r²SCAN", "program": "our DFT code", "energy_above_hull_meV_per_atom": 0, "magnetic_order": "none"}, "notes_on_the_results": {"notes": ["Charges from +3 to −3 were calculated, in a supercell of 80 atoms whose images lie 10.5 Å apart. There, at one mean-value k-point, away from Γ, VASP relaxed 22 defect structures with PBEsol, and then, with r²SCAN, the best at each charge that the defect held. A relaxation stops, often at its first step in the second functional, once it is predicted to gain under 4 meV more in the first or 8 meV in the second, and that gain is counted. One that runs out of steps may have up to 50 meV left. The size correction (after Kumagai and Oba) uses a static permittivity of 11.3 to 13.2 by axis. Of two sites it is on the one that is lowest at a charge of +1, by 1.17 eV in PBEsol. Its other charges were started only there, and on another site its levels may differ.", "Aligned by the mean electrostatic potential, HSE06's valence-band top lies 0.39 eV below r²SCAN's, and its conduction-band bottom 0.21 eV above r²SCAN's, whose gap is 2.75 eV with the supercell's settings. Unless it is said below, a deep level stays put while those edges move, so its depth changes by that edge's shift.", "The level (+1/0) isn't settled, since if the localised hole comes out too deep, it comes out too near the valence band. The crossing (+1/−1) doesn't depend on that, and lies 1.16 eV above the valence-band top. At the level (0/−1) the hole is localised on a bonded pair of In that were 2.84 Å apart. Its energy is taken from the orbital that it empties, in the distorted cell with that orbital filled, since r²SCAN would spread it out, and moves with the valence-band top from r²SCAN to HSE06. In our tests holes that spread this far over their neighbours came out 0.2 to 0.3 eV too deep in a cell of the usual size.", "At a charge of +1, its 5 nearest O (at first 2.18 to 2.49 Å away) move by up to 0.6 Å outwards. At a charge of +3, its 5 nearest O (at first 2.18 to 2.49 Å away) move by up to 0.7 Å outwards. At a charge of −1, its 5 nearest O (at first 2.18 to 2.49 Å away) move by 0.1 to 0.5 Å outwards. At a charge of −2, with one unpaired electron and 61% of the atoms' spin on one In, its 5 nearest O (at first 2.18 to 2.49 Å away) move by 0.1 to 0.5 Å outwards. At a charge of −3, its 5 nearest O (at first 2.18 to 2.49 Å away) move by 0.1 to 0.5 Å outwards. At a charge of 0 the defect has the localised hole. It is shared by two In that were already bonded, and hold 32% and 19% of its orbital. Their bond lengthens from 2.84 to 3.22 Å. The first In's 5 bonds to O, of 2.19 to 2.48 Å, shorten by between 0.04 and 0.15 Å.", "The following capture's numbers are only for information, and aren't settled, since the carrier is loosely trapped, and in GaN such a one's emission came out 0.8 eV too low. At a charge of 0 the defect can capture an electron from the conduction-band bottom, which frees 1.96 eV. The atoms then move, by 3.8 amu^½ Å in mass-weighted distance, and give 0.96 eV to phonons, so the emission peaks at 1.00 eV. Of that relaxation, 0.31 eV is the correction for the cell's size, mostly for the ions' polarisation beyond it. The motion and its forces are only those within the cell. By the forces that set off that motion, the phonons' mean energy is 44 meV, and so the Huang–Rhys factor is 22. That makes the band 0.48 eV wide at half its height in the cold, and 0.58 eV at 300 K. The two states' parabolas cross 0.26 eV up, which is the classical barrier to capture without light. Any error in HSE06's gap passes into these energies.", "These further numbers aren't settled. A state at a charge of +2 isn't counted, since this method can't put a further, loosely held hole on the same footing as the trapped first one. If it is counted, then by r²SCAN's own states, at +3, +2, +1, 0, −1, −2 and −3, without the trapped one, the metastable (+3/+2) lies 0.67 eV above the valence-band top.", "At a charge of +3, but for the move of the valence-band top to HSE06's, holes are bound hardly more deeply than in the perfect crystal, if at all, and may lie on the host. So that charge isn't counted. Two or more of the vacancy's holes can bond the anions around it in many ways, and the search began from few of those. In our tests on cations' vacancies a wider one lowered some states by over 1 eV, and changed the stable charges of 25 of 38, mostly by adding a positive one low in the gap. So at the charges that hold that many holes the energy may be too high, and a stable charge or a level may be missing or wrong. By this method a hole also traps itself in the perfect crystal, by 0.92 eV, so no more than the rest of its depth binds it to the defect. Whether a charge more positive than +1 is stable isn't known, since that turns on an energy that this method can't give.", "These numbers aren't settled, and are only for information. With the Fermi level at the valence-band top, the formation energy came out at 1.18 eV at a charge of +3. Counted from the valence-band top, the runs put the level (+3/+1) at 0.66 eV and the level (+1/0) at 0.93 eV.", "O₂ is taken as no richer than at 1000 K and 1 bar, and all else is at 0 K. With the Fermi level less than 0.13 eV below the conduction-band bottom its energy is below zero, so it would form until it had pushed the Fermi level back.", "The size correction reaches 2.1 eV, so the energy at a charge of −3 is less sure. The charges 0 and −2 are stable by 0.23 eV at most, which is within this method's error, so they may not all be stable. HSE06 often makes so wide a gap too narrow, by a few tenths of an eV or, in the widest, by over 2 eV, so levels may lie further from one edge or both than is given, and one just inside the true gap may be missed. The edges' error also passes into the formation energies of charged states, and of those with a shallow or localised carrier."]}, "run_times": {"this_property": ["Our DFT code, r²SCAN single point (16 atoms, 48 k-points): 12 s on 4 vCPUs (AMD EPYC).", "Our DFT code, HSE06 single point with band energies (16 atoms, 48 k-points, bands at 2 k-points): 2.2 min on 16 vCPUs (AMD EPYC).", "Our DFT code, r²SCAN single point with band energies (16 atoms, 120 k-points, bands at 4 k-points): 8 s on 16 vCPUs (AMD EPYC).", "Our DFT code, r²SCAN DFPT Γ-point phonons, permittivity and Born charges with their ground state (16 atoms, 80 k-points, further k-points of its own for the field's response): 50 s on 16 vCPUs (AMD EPYC).", "pydefect, finite-size charge corrections, 38 runs: 2 to 4 s each on 4 vCPUs, summing to 1.8 min.", "Its runs, timed or not, include those on the perfect crystal, and any on an element, but not those behind its hull of competing phases."]}}